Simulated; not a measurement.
{"formula": "HgAl2Se4", "space_group": "Fd-3m", "property": "lattice thermal conductivity", "of": {"temperature_K": 300}, "method": {"name": "the phonons' Boltzmann equation with three-phonon, four-phonon and isotope scattering, and wave-like tunnelling between branches, on forces from r²SCAN", "program": "The DFT code, phono3py 4.13 and FourPhonon 1.3, with our own scripts for the force constants", "known_error": "In our test of r²SCAN near 300 K on 44 crystals that are bonded in three dimensions, it lay typically 13% above single crystals' measured values and 50% above polycrystals', and one in ten was off by a factor of 2."}, "notes": ["The crystal is taken as perfectly ordered, and any mixing of its elements on one kind of site, as in a solid solution, would usually lower the conductivity, and greatly if their masses differ widely.", "The conductivity is a mean over directions, for the perfect lattice as it is at 0 K, whether or not that survives to this temperature.", "The force constants were fitted to the forces in 44 randomly displaced supercells, with Born charges found by perturbation theory with r²SCAN.", "The strongest bonds set the cubic forces' share, which says little of a loosely held atom.", "The carriers' medians are weighted by the heat that each mode carries, and that of the free path needn't be the product of the other two. These medians follow whichever modes still carry the heat, so more scattering can raise them.", "Branches are counted from the lowest at each wavevector.", "The phonons' mesh has 729 wavevectors, and a listed mode's share of the heat is that of all its equivalent wavevectors together. The modes nearest Γ also stand for the longer waves that the mesh misses, so their shares, and those of the lowest frequencies, depend on the mesh.", "Tunnelling between branches is in the conductivity, and is left out of the shares of the heat and of the medians.", "Wavevectors q are in the reciprocal axes of the conventional cell.", "The values leave out spin–orbit coupling.", "The remaining notes are on the crystal's structure and ground state.", "A real form can lie above another if it is made at high pressure or temperature. DFT can also misrank two forms, as r²SCAN puts rutile above anatase, and hcp Co above bcc.", "With spin–orbit coupling a gap in r²SCAN is usually too narrow, so it needn't be nearer the real one than the gap without."], "caution": "The crystal's structure or ground state is in some doubt; see the notes after the results.", "structure": {"origin_choice": 2, "cell": {"a": 10.89}, "sites": [["Hg", "8a", 0.125, 0.125, 0.125], ["Al", "16d", 0.5, 0.5, 0.5], ["Se", "32e", 0.2642, 0.2642, 0.2642]], "relaxed_in": "r²SCAN", "starting_structure": "a calculated one from the Materials Project"}, "values": {"conductivity_W_per_m_K": 2.5, "isotopically_pure_conductivity_W_per_m_K": 2.5, "conductivity_in_100_nm_grains_W_per_m_K": 1.7, "frequency_below_which_heat_is_carried_in_100_nm_grains_cm-1": {"50%": 59, "90%": 148}, "percent_of_heat_by_the_lowest_three_branches_in_100_nm_grains": 49, "lattice_thermal_diffusivity_mm2_per_s": 1.5, "isochoric_heat_capacity_MJ_per_m3_K": 1.68, "heat_carriers": {"median_free_path_nm": 31, "median_speed_km_per_s": 2.1, "median_lifetime_ps": 16, "percent_of_heat_capacity_that_carries_half_the_heat": 0.79}, "frequency_below_which_heat_is_carried_cm-1": {"50%": 32, "90%": 132}, "percent_of_heat_by_frequency_cm-1": {"0 to 20": 16, "20 to 40": 45, "40 to 60": 6, "60 to 80": 8, "80 to 100": 8, "100 to 120": 5, "120 to 140": 4, "140 to 160": 3, "160 to 180": 0, "180 to 200": 0, "over 200": 5}, "percent_of_heat_by_branch": {"1": 21, "2": 22, "3": 22, "4": 0, "5": 0, "6": 0, "7 to 42": 34}, "modes_that_carry_the_most_heat": [{"branch": 3, "at": "q = (1/9, 1/9, 1/9)", "equivalent_wavevectors": 8, "frequency_cm-1": 27, "speed_km_per_s": 4.2, "lifetime_ps": 63, "percent_of_heat": 13.1}, {"branch": 2, "at": "q = (2/9, 0, 0)", "equivalent_wavevectors": 6, "frequency_cm-1": 18, "speed_km_per_s": 2.4, "lifetime_ps": 86, "percent_of_heat": 4.0}, {"branch": 1, "at": "q = (2/9, 0, 0)", "equivalent_wavevectors": 6, "frequency_cm-1": 18, "speed_km_per_s": 2.4, "lifetime_ps": 86, "percent_of_heat": 4.0}, {"branch": 3, "at": "q = (2/9, 0, 0)", "equivalent_wavevectors": 6, "frequency_cm-1": 26, "speed_km_per_s": 3.6, "lifetime_ps": 38, "percent_of_heat": 4.0}, {"branch": 1, "at": "q = (1/3, 1/9, 1/9)", "equivalent_wavevectors": 24, "frequency_cm-1": 23, "speed_km_per_s": 2.3, "lifetime_ps": 28, "percent_of_heat": 3.6}, {"branch": 1, "at": "q = (1/9, 1/9, 1/9)", "equivalent_wavevectors": 8, "frequency_cm-1": 11, "speed_km_per_s": 1.8, "lifetime_ps": 92, "percent_of_heat": 3.5}, {"branch": 2, "at": "q = (1/9, 1/9, 1/9)", "equivalent_wavevectors": 8, "frequency_cm-1": 11, "speed_km_per_s": 1.8, "lifetime_ps": 92, "percent_of_heat": 3.5}, {"branch": 2, "at": "q = (2/9, 2/9, 0)", "equivalent_wavevectors": 12, "frequency_cm-1": 25, "speed_km_per_s": 2.2, "lifetime_ps": 44, "percent_of_heat": 2.9}], "heat_capacity_weighted_anharmonic_linewidth_percent_of_frequency": 3.6, "cubic_forces_at_classical_thermal_displacements_percent_of_harmonic": 18, "four_phonon_percent_of_heat_carrying_phonons_scattering": 9, "tunnelling_percent_of_conductivity": 12}, "ground_state": {"method": "r²SCAN", "program": "dft", "energy_above_hull_meV_per_atom": 55, "magnetic_order": "none"}, "notes_on_the_results": {"notes": ["The conductivity would be 9% higher without four-phonon scattering, and unchanged in the relaxation-time approximation.", "Our own correction for the longest sound waves, which phono3py's mesh samples poorly, gives 13% of the conductivity.", "The grains' walls are taken to scatter every phonon. The conductivity in grains includes 0.28 W/(m K) of tunnelling, which was calculated again with the walls' scattering added to the modes' widths.", "Tunnelling isn't calculated again for the mean values without four-phonon scattering and with one isotope of each element, but is held at 0.31 W/(m K).", "By the fitted force constants, the lowest optical mode at Γ is 52 cm⁻¹, with 50% of its kinetic energy on Hg and 41% on Se; and the lowest mode of the waves that double the cell, at L, is 34 cm⁻¹, moving the atoms mostly across the wavevector, with 58% of its kinetic energy on Hg and 35% on Se. Under 40 cm⁻¹ the fit can be off by tens of cm⁻¹, and can hide a weak instability. A mode can be low because its atoms are heavy, so these shares needn't show which atom is held most loosely.", "A separate calculation of its harmonic spectrum, by frozen waves, found no imaginary mode at its own wavevectors.", "The remaining notes are on the crystal's structure and ground state.", "The crystal lies 55 meV per atom above another structure of this formula, a measured one (COD 1537368) in space group I-4.", "Without spin–orbit coupling, a narrow gap in r²SCAN of a compound of Sb, Te, Hg or Tl can be too wide as well as too narrow."]}, "run_times": {"this_property": ["Drawing of randomly displaced supercells: 1 s on 4 vCPUs (Intel Xeon).", "r²SCAN single point, 48 runs: from 8 s (42 atoms, 9 k-points) to 66 s (70 atoms, 12 k-points) on 16 vCPUs, summing to 14 min.", "r²SCAN DFPT permittivity and Born charges with their ground state (14 atoms, 4×4×4 k-mesh, further k-points of its own for the field's response): 16 s on 16 vCPUs (AMD EPYC).", "phono3py and FourPhonon, phonon Boltzmann transport with three-phonon scattering and randomly sampled four-phonon processes, after a fit of force constants to given forces (14 atoms, 729 three-phonon q-points): 74 s on 16 vCPUs (Intel Xeon).", "Together these used 4.2 vCPU-hours."]}}